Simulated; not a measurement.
{"film": "amorphous In–Ga–Zn oxide (In:Ga:Zn = 1:2:1)", "defect": "one added Cl", "series": "Added Cl atoms in amorphous In–Ga–Zn oxide (In:Ga:Zn = 1:2:1), from site to site", "method": "Plane-wave PAW DFT in our DFT code, at the one k-point (¼, ¼, ¼) and at the film's own fixed lattice. r²SCAN found the structures, with the middle of a smooth cutoff at 330 eV in the searches and then at 540 eV. HSE06, DD-PBE0 and HISS are single points at those structures, at 510 eV. DD-PBE0 has 1/ε∞ = 0.287 of exact exchange, by the film's calculated ε∞, and HISS is a double range-separated hybrid. An even number of electrons was relaxed without spin, and then tested for a lower magnetic state in r²SCAN, but not in the hybrids. \"HSE06, relaxed\" is no single point, but has each structure converged again in HSE06. At each charge DFT relaxed starting structures about the site. Where a first round of those gave a form of the wanted sort, with an even number of electrons, a learned potential proposed more. The lowest form of that sort was taken, which needn't be the lowest in the cell. Where hops were searched, it then settled, step by step, into any lower minimum that it reaches with its charge kept, either over less than 0.2 eV or, if that minimum is no hop away, by a way no higher than its lowest hop. The film wasn't annealed about it. Only the ion Cl⁻ was searched, between the film's atoms or in the place of an O that it pushes out. The first starts lay within about 3.5 Å of the chosen O, and were followed wherever they relaxed to. A formation energy has the Fermi level at the same method's conduction edge, counts Cl from ½Cl₂ at rest, and has Kumagai and Oba's correction for a charge's images. The edges are from a 2×2×2 mesh through Γ. Electrons that spread over more than a quarter of the atoms are the band's, and give no value. Atoms' charges and spins, lengths and harmonic wavenumbers are r²SCAN's, the last with all but the defect's own atoms held. A free energy adds the ideal gases, those atoms' modes and an O₂'s spin states, less the chosen O's three modes for each O of the film that those atoms include or replace, and no other change in the film's vibrations or edges. To see whether the glass itself had relaxed, each of r²SCAN's forms was undone and relaxed, which can miss a gain. A form one hop away wasn't, and may include one. It's the end of a hop that was recorded, and others may end lower. In, Ga and Zn count as bonded to O, F or N within 2.65, 2.35 and 2.5 Å, and to Cl within 0.35 more. Two anions are bonded within 2.1 Å, or 2.3 with Cl. A metal's count of O leaves out an added O₂. Its bond to O is broken or made if it passes that length by 0.15 Å on both sides. Coordinates are in Å from the middle of the defect's anions, or from the O that has most of a lone hole, as are a form's distances to the chosen site and to other forms. The film's change leaves out any atom that is added or taken out, with its bonds.", "film's_making": "The film is modelled by 8 cubic, periodic and stoichiometric cells of 171 atoms, with no surface and no hydrogen of their own. A learned potential cooled each from a melt, at 10 K/ps from 1,900 to 700 K, at no pressure. r²SCAN relaxed the cells to zero pressure, though a cube keeps a shear stress of about 1 GPa, and aged them: it put a vacancy (neutral, and +2) or a proton at each O, or a hydride beside each metal atom, relaxed, undid that and relaxed again, and kept any form that was over 0.04 eV lower with no O–O or metal–metal bond. A wider search can still find lower ones. A sputtered or ALD film isn't made so, and its structure may differ.", "known_errors": "At 30 sites of ten such defects in three compositions, r²SCAN's search was repeated with up to twice the starts and other random shakes. Of their 55 forms, 51 kept their energy within 0.05 eV. The other four differed by 0.3 to 0.5 eV (20 to 35% of r²SCAN's mean gap), two each way, so a search can miss a lower form. In cells four times as large, relaxed again in r²SCAN at the lower cutoff and with no new search, 55 formation energies moved by 0.13 eV, and 39 levels by 0.12 (root mean squares; both about 9% of that gap). Those of charged added O, of two holes and of two trapped electrons moved by up to 0.5. At the same structures, 16 r²SCAN levels differed in VASP by 0.04 eV, and 47 formation energies by 0.08 (root mean squares; 3 and 6% of that gap).", "lab_check": "No energy or level of this defect in an amorphous film was compared with a measurement, so those and their trends with composition are unchecked. In crystals, the enthalpies of making ZnCl₂, GaCl₃ and InCl₃ from their metals' oxides and Cl₂, with O₂ given off, were compared with measured ones, at 298 K and with r²SCAN's harmonic modes. HSE06's were 0.06 eV off for each Cl (a root mean square; 25% of these small enthalpies), within our bar of 0.2 eV, r²SCAN's 28%, DD-PBE0's 24% and HISS's 9%. HSE06's changes between metals were off by 12% of the measured changes, within our bar of 50%. None has dispersion, which would lower these open crystals, so errors may cancel there. HSE06's gap of amorphous InGaZnO₄ is 21% under measured ones, and DD-PBE0's and HISS's are 8 to 9% over.", "cell": {"atoms": "In18 Ga36 Zn18 O99", "side_Å": 12.86, "film's_density_g/cm³": 5.66}, "site": "cell 1, site 132, an O that was chosen at random, apart from its cell's others", "cell's_gap_eV": {"r²SCAN": 1.49, "HSE06": 2.67, "DD-PBE0": 3.74, "HISS": 3.58, "HSE06, relaxed": 2.74}, "calculated_static_permittivity_in_the_correction": 12.2, "charges": [{"charge": "−1", "starting_structures": "54", "it_is": "a chloride ion", "its_anions": [{"atom": "Cl", "its_metals_(and_how_many_O_each_has)": "Zn at 2.30 Å (3 O), In at 2.82 Å (5 O)", "Bader_charge_e": -0.7}], "from_the_chosen_site_Å": 5.51, "film's_change": {"furthest_move": "O by 0.70 Å", "move_over_0.5_Å": "3 O", "bonds_broken": "2 Zn–O", "bonds_made": "1 Ga–O and 2 Zn–O"}, "atoms_within_3.5_Å_xyz": "Cl 0.00 0.00 0.00; Zn 0.98 -0.24 -2.06; O 0.91 1.68 2.03; O 0.81 -2.57 -0.76; O -1.95 2.03 0.07; In -2.03 0.84 -1.77; O -0.88 -0.80 -2.56; Ga -0.83 2.29 1.50; Ga 0.26 0.04 2.86; O -0.65 -1.59 2.40; Zn -1.15 -2.41 -1.38; In 1.09 -2.51 1.31; O 2.77 1.13 -0.73; Ga 2.36 1.78 0.93; O 1.97 -0.94 2.43; O -1.35 1.24 2.97", "its_own_atoms'_wavenumbers_cm⁻¹": [296, 198, 150], "formation_energy_eV": {"r²SCAN": -0.21, "HSE06": -0.07, "DD-PBE0": -0.55, "HISS": -0.49, "HSE06, relaxed": -0.11}, "of_which_the_images'_correction_in_r²SCAN_eV": 0.1, "to_add_for_a_free_energy_eV": {"against": "1 bar of Cl₂", "100 °C": 0.35}}], "notes": ["At charge −1, this is the form into which it settled while its hops were searched, 0.06 eV under the first search's lowest in r²SCAN."], "note_on_the_runs": "A run of rough relaxations has up to four, with the time of all and the steps of the longest.", "run_times": ["rough r²SCAN relaxations of a search, in our DFT code, 17 runs (171 to 172 atoms): 68 to 2,017 s each on 4 vCPUs (AMD EPYC, Intel Xeon).", "relaxations with a learned potential, and not DFT (172 atoms): 9 s on one shared H100.", "r²SCAN relaxation and single point, in our DFT code, 3 runs (171 to 172 atoms): 240 to 436 s each on 8 vCPUs (AMD EPYC, Intel Xeon).", "single points in HSE06, DD-PBE0, HISS, with the search for lower states, in our DFT code, 2 runs (172 atoms): 48 to 54 s each on one H100.", "HSE06 relaxation and single point, in our DFT code, 2 runs (172 atoms): 24 to 35 s each on one H100.", "r²SCAN force constants by finite differences, in our DFT code, 3 runs (171 to 172 atoms): 257 to 541 s each on 8 vCPUs (AMD EPYC, Intel Xeon).", "the molecule Cl₂ in each method, with its modes, in our DFT code (2 atoms): 184 s on 8 vCPUs (Intel Xeon).", "rough r²SCAN relaxations of a search, in our DFT code (171 atoms): 63 s on 8 vCPUs (AMD EPYC).", "r²SCAN relaxation and single point, in our DFT code (171 atoms): 17 s on one H200.", "single points in HSE06, DD-PBE0, HISS, with the search for lower states, in our DFT code (171 atoms): 40 s on one H200.", "HSE06 relaxation and single point, in our DFT code (171 atoms): 20 s on one H200.", "single points in r²SCAN, HSE06, DD-PBE0, HISS, with the search for lower states, in our DFT code (171 atoms): 133 s on one H200.", "single points in HSE06, with the search for lower states, in our DFT code (171 atoms): 36 s on one H200."]}